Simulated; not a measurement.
{"formula": "Y6P5Br", "space_group": "C2/m", "property": "Bader charges", "method": {"name": "r²SCAN, with Bader's analysis of the density", "program": "our DFT code", "known_error": "In our tests on over 100 crystals, our DFT code's and VASP's mean charges of an element differed by 0.01 e in the median, and by about 0.3 e at most, in perchlorates, where our DFT code's match a calculation with all the electrons."}, "notes": ["A Bader charge is not an oxidation state: in a salt it's usually smaller, and in an alloy it also counts how the atoms share the space.", "Our own script averages the atoms' charges, and gives any maximum of the density on a bond between two like atoms of a non-metal or metalloid to those atoms.", "Electrons between the atoms, as in an electride, count as an atom's unless the density has a maximum there."], "values": {"mean_charges_e": {"Y": 1.8, "P": -1.98, "Br": -0.92}, "mean_basin_volumes_Å3": {"Y": 15.4, "P": 31.2, "Br": 29.8}}, "structure": {"cell": {"a": 7, "b": 12.091, "c": 6.979, "beta": 109.51}, "sites": [["Y", "4i", 0.2333, 0, 0.761], ["Y", "8j", 0.2352, 0.1773, 0.2388], ["P", "2a", 0, 0, 0], ["P", "4g", 0, 0.3393, 0], ["P", "4h", 0, 0.1676, 0.5], ["Br", "2d", 0, 0.5, 0.5]], "relaxed_in": "r²SCAN", "starting_structure": "a calculated one from the Alexandria database"}, "ground_state": {"method": "r²SCAN", "program": "our DFT code", "energy_above_hull_meV_per_atom": 0, "magnetic_order": "none"}, "run_times": {"this_property": ["Our DFT code, r²SCAN single point with Bader charges (12 atoms, 288 k-points): 10 s on 16 vCPUs (Intel Xeon)."]}}